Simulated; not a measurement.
{"formula": "CrH", "space_group": "P6_3/mmc", "property": "the elastic constants, and the bulk, shear and Young's moduli", "method": {"name": "small strains, starting from the crystal as relaxed in LAK", "program": "VASP 6.6.1", "run_in": "LAK", "as_run": ["VASP strained the relaxed crystal, in LAK."], "in_general": "The cell is strained slightly along each independent direction, its atoms are relaxed, and the elastic constants are read from the stresses, in the ground state's own method and magnetic order. The moduli are Hill's means for a dense polycrystal at 0 K. They say how a perfect crystal gives at first, and nothing of when it yields or breaks. Our DFT code, VASP or ABINIT gives the forces and stresses, and our own scripts fit the constants to them. Outside our DFT code they also relax the atoms, and they correct VASP's stress for its cutoff."}, "notes": ["VASP strained the relaxed crystal, in LAK."], "structure": {"cell": {"a": 2.895, "c": 4.618}, "sites": [["Cr", "2c", "1/3", "2/3", 0.25], ["H", "2a", 0, 0, 0]], "relaxed_in": "LAK", "starting_structure": "a calculated one from the Alexandria database"}, "values": {"bulk_modulus_in_GPa": 66, "shear_modulus_in_GPa": 84, "Young's_modulus_in_GPa": 177}, "notes_on_the_results": {"notes": ["Elastic constants in GPa (atoms relaxed under strains of about 2%, x along a and y in the plane of a and b, averaged over magnetic domains): C₁₁ = 173, C₁₂ = −2.7, C₁₃ = 23.5, C₃₃ = 159, C₄₄ = 91.3.", "A polycrystal, by Hill's mean: bulk modulus 66.0 GPa, shear modulus 84.1 GPa, Young's modulus 177 GPa, Poisson's ratio 0.05."]}, "run_times": {"this_calculation": ["The learned potential PET-OMat, finite-difference Hessian to precondition DFT's relaxation, 7 runs (8 atoms): 10 to 12 s each on 4 vCPUs (AMD EPYC), summing to 76 s.", "VASP, LAK relaxation in a fixed cell for the elastic constants, 7 runs (8 atoms, 4,830 k-points, spin-polarised): from 28 min to 1.7 h (both of those: 5 steps) on 32 vCPUs, summing to 7.3 h.", "Together these used 235 vCPU-hours."]}}